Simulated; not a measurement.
{"material": "amorphous SiO₂/largely crystalline HfO₂ with an oxide layer of 50% Ba and 50% Nd", "family": "dipole layers between amorphous silica and largely crystalline hafnia", "design": {"dopant": "Ba", "codopant": "Nd", "share": 50}, "added_cations_1e14_per_cm2": {"Ba": 3.63, "Nd": 3.63}, "method": "Learned potentials made this structure. NEP89 quenched the two films, and PET-MAD relaxed them, and then, with every mass set to 25 u, melted the middle of the stack at 5000 K, held it at 3200 K for 4.5 ps, cooled it to 1400 K in 9 ps and then to 100 K, and relaxed it. r²SCAN in our DFT code at 500 eV (PAW, Γ point, dipole correction) then relaxed it for up to 12 steps, towards 0.12 eV/Å. Atoms tagged 0 stayed where the potentials put them, and those tagged 2 moved as one body. The undoped stacks' and crystalline oxides' values were calculated beforehand in our DFT code, with the same PAW files. A threshold shift is the vacuum step of a blank, which is the same stack with a layer of HfO₂, less this stack's. The learned potential is poor for open 4f shells, so it melted La in place of Nd, and only the DFT relaxation tells the two apart. There Nd is trivalent, with its 4f electrons held in the core, so their levels are left out of the gap.", "check_against_measurements": "This method missed its check: for six elements, differences between mean shifts were 0.32 V off, where 0.25 was allowed and predicting no change gives 0.44. That supports a large change's direction, and not its size. The other quantities are unchecked. No measured shift was compared for Ba. No measured shift was compared for Nd.", "limits": "There is no silicon channel, gate metal or fixed charge, and the layer was put at the interface by hand. The potentials have no explicit long-range electrostatics. PET-MAD's energies favour large dipoles more than r²SCAN's do, so it probably exaggerates differences between layers. The slab's free faces can set its gap. The melt's height is fixed by an assumed volume for each oxide, which the added thickness mostly repeats.", "note": "This is one small glass. Its step scatters from glass to glass by 0.6 to 1.2 V, depending on the layer, so only the mean of many is a prediction. A state's shares are as our DFT code divides it among the atoms, and another division would give other shares.", "caution": "Some of these results are doubtful; see the notes after them.", "zero_of_the_shifts": "The blank only adds HfO₂ to HfO₂, which should shift nothing, yet its vacuum step lies 0.26 ± 0.05 V from that of the stack with no layer, for an unknown cause. So the zero of these shifts is unsure by about that much, and those from the blank were mostly more negative than the measured ones.", "threshold_shift_of_all_cells_V": {"mean": -1.04, "standard_error": 0.076, "cells": 128, "mean_from_the_stack_with_no_layer": -0.775}, "r2SCAN": {"vacuum_step_hafnia_less_silica_eV": -1.21, "slab_gap_eV": 3.725, "highest_filled_state_shares": {"O": 0.95, "Si": 0.03, "Hf": 0.0, "Ba": 0.01, "Nd": 0.01}, "lowest_empty_state_shares": {"O": 0.42, "Si": 0.0, "Hf": 0.53, "Ba": 0.0, "Nd": 0.04}, "threshold_shift_V": 0.241, "largest_force_left_eV_per_angstrom": 1.013, "dopants": {"Ba": {"effective_coordination_number": 6.11, "oxygen_bond_angstrom": 2.743, "share_of_its_oxygens_on_Si": 0.68, "share_of_its_oxygens_on_Hf": 0.28}, "Nd": {"effective_coordination_number": 5.05, "oxygen_bond_angstrom": 2.347, "share_of_its_oxygens_on_Si": 0.31, "share_of_its_oxygens_on_Hf": 0.56}}, "Si_O_Si_bridges": 44, "oxygens_on_one_Si": 9, "O_O_bonds": 0}, "structure_from_the_learned_potentials": {"cell_angstrom": [10.5, 10.5, 30.0], "elements": "O O O Si O O Si O O Si Si Si O O Si Si O Si O Si O Si Si Si O O Si O Si O O O Si Si O O Si O O Si O O Si O O O O O O O O O O Si O Si Si O O Si O O O O O O O O Si O O O O Hf Hf O O O O O O O O Hf Hf O O Hf O O O Hf O O O O Hf Hf O O O O Hf O Hf O O O Hf O Hf Hf O O O O O Hf Hf Hf O O O Hf Hf O O Hf O Hf O O O Hf O Hf O O O O Hf O Hf O O O O Ba Nd O O O O O Ba Nd O Ba Ba O Nd Nd", "tags": "011011110011110001000010000011011101011110111101000011001110011110001010212112212221211212111111112222111222212212111221122122111222221121122211111111111111111111", "positions_angstrom": [[9.99, 1.163, 5.637], [5.187, 1.232, 10.661], [4.965, 8.106, 13.54], [6.334, 0.602, 7.427], [10.425, 8.385, 9.55], [1.533, 2.516, 16.898], [9.794, 9.67, 15.97], [0.894, 9.689, 11.536], [8.33, 4.993, 8.13], [7.31, 4.896, 9.394], [0.102, 1.74, 9.541], [4.64, 8.583, 10.195], [7.552, 0.76, 11.582], [10.282, 3.058, 10.421], [10.016, 8.405, 8.018], [2.273, 7.023, 7.247], [2.165, 5.665, 6.349], [8.193, 6.977, 11.212], [5.89, 4.426, 8.713], [10.462, 2.546, 6.426], [2.137, 4.033, 8.419], [7.879, 7.685, 6.204], [3.796, 4.414, 12.341], [8.198, 4.75, 6.513], [9.816, 9.944, 7.517], [5.176, 10.099, 6.875], [4.969, 8.501, 7.097], [7.59, 0.715, 6.409], [4.423, 1.36, 12.097], [7.321, 6.495, 9.941], [8.616, 7.689, 7.642], [4.543, 2.918, 12.568], [10.3, 4.482, 11.293], [10.012, 9.476, 10.656], [2.608, 6.528, 8.772], [7.68, 3.967, 10.615], [9.007, 10.452, 6.192], [10.172, 3.93, 12.795], [3.503, 4.643, 10.727], [6.556, 0.298, 10.426], [2.857, 0.95, 12.002], [3.49, 7.952, 6.653], [5.423, 6.96, 12.47], [8.829, 8.555, 11.379], [9.677, 0.445, 10.048], [5.616, 9.727, 15.494], [8.546, 9.016, 5.44], [9.379, 5.918, 11.454], [6.987, 0.029, 8.792], [0.841, 7.789, 7.296], [8.214, 6.169, 5.67], [1.482, 3.083, 6.066], [4.54, 7.269, 11.137], [4.584, 9.556, 14.267], [6.249, 7.796, 6.359], [5.566, 3.624, 7.314], [2.367, 5.119, 9.633], [7.069, 7.066, 12.436], [1.593, 1.062, 9.757], [2.477, 4.132, 6.834], [10.492, 2.224, 8.009], [5.038, 0.351, 13.253], [5.938, 9.322, 10.84], [3.258, 9.454, 10.318], [5.06, 5.417, 12.798], [5.664, 2.043, 7.627], [4.088, 3.887, 6.686], [4.992, 8.235, 8.686], [2.168, 0.031, 10.865], [6.736, 4.058, 6.266], [1.064, 5.256, 10.591], [9.41, 3.754, 6.083], [3.581, 0.414, 22.546], [9.082, 0.684, 20.342], [2.169, 5.671, 23.031], [2.394, 4.109, 18.996], [2.31, 9.149, 20.787], [8.79, 2.172, 24.51], [8.792, 9.168, 24.512], [2.344, 5.776, 20.924], [1.054, 0.421, 22.746], [6.305, 3.922, 22.746], [0.732, 9.172, 24.558], [8.625, 2.203, 17.045], [10.085, 0.42, 24.138], [10.332, 4.169, 18.695], [7.694, 7.288, 18.93], [2.17, 9.17, 23.031], [4.911, 3.481, 18.684], [8.79, 5.672, 24.513], [9.907, 1.318, 18.445], [8.977, 3.954, 20.374], [7.664, 2.223, 20.889], [7.604, 5.81, 20.943], [10.163, 5.69, 20.746], [5.11, 7.574, 18.734], [3.511, 7.469, 20.344], [6.29, 2.01, 19.189], [8.833, 7.415, 22.553], [3.54, 9.168, 24.504], [8.833, 0.416, 22.555], [0.731, 2.172, 24.559], [1.119, 9.107, 18.833], [2.299, 7.401, 18.744], [1.094, 5.662, 19.316], [6.306, 0.423, 22.745], [3.58, 3.918, 22.548], [1.052, 3.921, 22.743], [4.833, 7.421, 24.132], [7.602, 0.381, 19.062], [7.421, 9.172, 23.038], [2.168, 2.172, 23.03], [7.64, 8.888, 20.967], [5.979, 2.171, 24.559], [4.876, 5.785, 20.49], [2.585, 4.615, 13.341], [10.234, 2.37, 20.634], [4.833, 0.42, 24.131], [10.085, 3.92, 24.137], [1.144, 2.379, 18.868], [2.449, 2.171, 20.749], [1.055, 7.42, 22.745], [6.306, 7.422, 22.747], [3.84, 3.828, 20.416], [4.833, 3.92, 24.132], [5.98, 5.67, 24.56], [0.568, 9.498, 16.971], [6.28, 7.442, 20.452], [4.907, 0.435, 18.73], [7.42, 2.172, 23.037], [3.538, 2.169, 24.501], [3.54, 5.672, 24.502], [0.733, 5.67, 24.557], [10.085, 7.42, 24.137], [2.18, 0.409, 18.86], [9.154, 7.469, 20.381], [3.582, 7.416, 22.546], [4.947, 2.058, 20.764], [10.113, 9.372, 20.158], [8.83, 3.919, 22.555], [7.42, 5.672, 23.039], [5.98, 9.173, 24.559], [3.724, 0.368, 20.392], [0.549, 5.942, 15.471], [6.985, 6.096, 16.216], [6.68, 1.844, 17.05], [3.067, 9.635, 14.676], [1.554, 7.659, 13.828], [0.81, 3.825, 14.918], [10.092, 9.05, 14.503], [10.358, 7.244, 18.695], [9.173, 0.685, 15.772], [9.096, 3.676, 15.854], [4.872, 8.978, 20.792], [7.713, 9.602, 13.642], [9.139, 6.343, 16.652], [7.74, 3.607, 18.732], [3.628, 1.14, 16.571], [7.574, 3.194, 12.854], [8.538, 8.763, 16.53], [6.542, 9.324, 17.636], [5.956, 5.396, 17.944]]}, "structure_after_r2SCAN": {"cell_angstrom": [10.5, 10.5, 30.0], "elements": "O O O Si O O Si O O Si Si Si O O Si Si O Si O Si O Si Si Si O O Si O Si O O O Si Si O O Si O O Si O O Si O O O O O O O O O O Si O Si Si O O Si O O O O O O O O Si O O O O Hf Hf O O O O O O O O Hf Hf O O Hf O O O Hf O O O O Hf Hf O O O O Hf O Hf O O O Hf O Hf Hf O O O O O Hf Hf Hf O O O Hf Hf O O Hf O Hf O O O Hf O Hf O O O O Hf O Hf O O O O Ba Nd O O O O O Ba Nd O Ba Ba O Nd Nd", "tags": "011011110011110001000010000011011101011110111101000011001110011110001010212112212221211212111111112222111222212212111221122122111222221121122211111111111111111111", "positions_angstrom": [[9.99, 1.163, 5.637], [4.961, 1.21, 10.476], [4.704, 7.982, 13.418], [6.334, 0.602, 7.427], [10.388, 8.384, 9.557], [1.368, 2.328, 16.282], [9.481, 9.564, 15.496], [0.741, 9.677, 11.548], [8.33, 4.993, 8.13], [7.31, 4.896, 9.394], [0.062, 1.656, 9.512], [4.579, 8.554, 10.184], [7.306, 0.985, 11.492], [10.366, 2.909, 10.456], [10.016, 8.405, 8.018], [2.273, 7.023, 7.247], [2.165, 5.665, 6.349], [8.065, 7.059, 11.172], [5.89, 4.426, 8.713], [10.462, 2.546, 6.426], [2.137, 4.033, 8.419], [7.879, 7.685, 6.204], [3.637, 4.376, 12.31], [8.198, 4.75, 6.513], [9.816, 9.944, 7.517], [5.176, 10.099, 6.875], [4.969, 8.501, 7.097], [7.59, 0.715, 6.409], [4.232, 1.342, 11.927], [7.189, 6.473, 9.929], [8.616, 7.689, 7.642], [4.365, 2.873, 12.485], [9.898, 4.45, 11.095], [9.884, 9.48, 10.624], [2.608, 6.528, 8.772], [8.086, 4.11, 10.579], [9.007, 10.452, 6.192], [9.914, 4.025, 12.661], [3.235, 4.677, 10.76], [6.406, 0.366, 10.352], [2.657, 1.005, 11.842], [3.49, 7.952, 6.653], [5.305, 6.879, 12.394], [8.588, 8.664, 11.232], [9.541, 0.434, 10.015], [5.263, 9.642, 15.282], [8.546, 9.016, 5.44], [9.305, 6.133, 11.508], [6.987, 0.029, 8.792], [0.841, 7.789, 7.296], [8.214, 6.169, 5.67], [1.482, 3.083, 6.066], [4.52, 7.174, 11.014], [4.268, 9.447, 14.043], [6.249, 7.796, 6.359], [5.566, 3.624, 7.314], [2.149, 5.141, 9.615], [6.929, 7.094, 12.393], [1.492, 0.819, 9.574], [2.477, 4.132, 6.834], [10.492, 2.224, 8.009], [4.762, 0.278, 13.078], [5.833, 9.374, 10.83], [3.151, 9.334, 10.379], [4.971, 5.323, 12.705], [5.664, 2.043, 7.627], [4.088, 3.887, 6.686], [4.992, 8.235, 8.686], [2.027, -0.068, 10.809], [6.736, 4.058, 6.266], [0.712, 5.244, 10.354], [9.41, 3.754, 6.083], [3.303, 0.322, 21.785], [8.83, 0.605, 19.619], [1.89, 5.579, 22.27], [2.141, 4.032, 18.228], [2.06, 9.039, 20.078], [8.511, 2.08, 23.75], [8.513, 9.076, 23.751], [2.026, 5.689, 20.1], [0.775, 0.329, 21.985], [6.026, 3.83, 21.985], [0.453, 9.08, 23.797], [8.345, 1.97, 16.473], [9.807, 0.328, 23.377], [10.084, 3.964, 18.001], [7.39, 7.013, 18.139], [1.891, 9.079, 22.27], [4.654, 3.479, 17.925], [8.512, 5.58, 23.752], [9.763, 1.1, 17.792], [8.762, 3.869, 19.656], [7.387, 2.123, 20.168], [7.356, 5.683, 20.214], [9.911, 5.615, 19.909], [4.83, 7.237, 17.995], [3.205, 7.348, 19.564], [6.005, 2.034, 18.516], [8.554, 7.323, 21.793], [3.261, 9.076, 23.743], [8.555, 0.324, 21.794], [0.453, 2.08, 23.798], [0.856, 9.063, 18.178], [2.017, 7.376, 17.972], [0.797, 5.565, 18.389], [6.027, 0.331, 21.985], [3.302, 3.826, 21.787], [0.774, 3.829, 21.982], [4.555, 7.329, 23.372], [7.408, 0.51, 18.182], [7.143, 9.08, 22.278], [1.889, 2.08, 22.27], [7.31, 8.752, 20.116], [5.701, 2.079, 23.798], [4.602, 5.649, 19.918], [2.495, 4.622, 13.381], [9.964, 2.24, 19.966], [4.554, 0.328, 23.37], [9.807, 3.828, 23.376], [0.943, 2.244, 18.214], [2.172, 2.106, 20.03], [0.776, 7.328, 21.984], [6.028, 7.33, 21.987], [3.551, 3.814, 19.667], [4.555, 3.828, 23.371], [5.701, 5.578, 23.799], [0.352, 9.427, 16.323], [5.986, 7.184, 19.722], [4.705, 0.448, 18.044], [7.141, 2.08, 22.277], [3.26, 2.077, 23.74], [3.262, 5.58, 23.742], [0.454, 5.578, 23.797], [9.807, 7.328, 23.376], [1.991, 0.304, 18.202], [8.884, 7.374, 19.628], [3.304, 7.324, 21.785], [4.664, 2.045, 20.05], [9.838, 9.277, 19.507], [8.552, 3.827, 21.794], [7.142, 5.58, 22.279], [5.701, 9.081, 23.798], [3.47, 0.291, 19.668], [0.477, 5.819, 15.594], [6.919, 5.636, 15.273], [6.365, 1.967, 16.243], [2.735, 9.526, 14.319], [1.415, 7.425, 13.719], [0.58, 3.768, 14.69], [9.576, 8.445, 14.25], [10.053, 7.24, 17.961], [8.977, 0.551, 15.066], [8.878, 3.362, 15.285], [4.626, 8.872, 19.878], [7.341, 9.827, 13.348], [8.853, 6.69, 15.886], [7.489, 3.546, 18.065], [3.648, 1.4, 15.841], [7.343, 3.685, 13.215], [8.171, 8.929, 16.297], [6.139, 9.259, 17.329], [5.979, 5.195, 17.154]]}, "notes_on_the_results": {"known_limit": "Where our DFT code holds a lanthanide's 4f shell in the core, it uses pslibrary's PAW files with an added f projector. That projector was set by agreement with VASP, so a repeat in VASP isn't wholly independent. "}, "run_times": ["melt and quench of 2 cells with the learned potential PET-MAD, 64 runs (162 atoms): 2,136 to 4,537 s each on 4 vCPUs (AMD EPYC, Intel Xeon).", "r²SCAN relaxation in our DFT code, 128 runs (162 atoms): 134 to 1,223 s each on 16 vCPUs (AMD EPYC, Intel Xeon).", "HSE06 single point in our DFT code, 4 runs (162 atoms): 414 to 756 s each on 16 vCPUs (AMD EPYC, Intel Xeon)."]}